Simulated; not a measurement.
{"formula": "C30H32N2", "space_group": "P-1", "property": "electric field gradients and quadrupole couplings", "method": {"name": "r²SCAN+rVV10", "program": "dft", "known_error": "In our tests on 74 crystals, 83 quadrupole couplings of various elements lay typically 10% from the measured ones, and within 25% four times in five, though small ones can be far off."}, "notes": ["The gradients are for atoms at rest. Vzz is the tensor's principal value of largest size. A coupling is the size of eQVzz/h, for the isotope's tabulated quadrupole moment Q (Stone, IAEA, INDC(NDS)-0833, 2021). A site's number counts its element's sites in the structure's order.", "Our tests had no ²H, and no ¹⁴N in a molecule. Where water or a CH₃, NH₃ or NH₄ group turns, a measured coupling is an average, and can be far smaller.", "The remaining notes are on the crystal's structure and ground state.", "In a crystal of molecules, the gap in r²SCAN+rVV10 was typically 35 to 45% narrower than by G₀W₀ in our tests."], "values": {"sites": {"C1": {"Vzz_1e21_V_per_m2": 2.95, "asymmetry": 0.11}, "C2": {"Vzz_1e21_V_per_m2": 2.8, "asymmetry": 0.23}, "C3": {"Vzz_1e21_V_per_m2": 2.88, "asymmetry": 0.31}, "C4": {"Vzz_1e21_V_per_m2": 2.96, "asymmetry": 0.12}, "C5": {"Vzz_1e21_V_per_m2": 2.01, "asymmetry": 0.58}, "C6": {"Vzz_1e21_V_per_m2": 2.9, "asymmetry": 0.2}, "C7": {"Vzz_1e21_V_per_m2": 2.92, "asymmetry": 0.22}, "C8": {"Vzz_1e21_V_per_m2": 2.99, "asymmetry": 0.07}, "C9": {"Vzz_1e21_V_per_m2": 2.89, "asymmetry": 0.17}, "C10": {"Vzz_1e21_V_per_m2": 1.87, "asymmetry": 0.42}, "C11": {"Vzz_1e21_V_per_m2": 2.87, "asymmetry": 0.1}, "C12": {"Vzz_1e21_V_per_m2": 3.0, "asymmetry": 0.17}, "C13": {"Vzz_1e21_V_per_m2": 1.96, "asymmetry": 0.39}, "C14": {"Vzz_1e21_V_per_m2": 2.65, "asymmetry": 0.24}, "C15": {"Vzz_1e21_V_per_m2": 2.86, "asymmetry": 0.34}, "H1": {"Vzz_1e21_V_per_m2": 2.53, "asymmetry": 0.05, "isotope": "2H", "quadrupole_coupling_size_MHz": 0.175, "highest_NQR_line_MHz": 0.133}, "H2": {"Vzz_1e21_V_per_m2": 2.87, "asymmetry": 0.06, "isotope": "2H", "quadrupole_coupling_size_MHz": 0.199, "highest_NQR_line_MHz": 0.152}, "H3": {"Vzz_1e21_V_per_m2": 2.92, "asymmetry": 0.05, "isotope": "2H", "quadrupole_coupling_size_MHz": 0.202, "highest_NQR_line_MHz": 0.154}, "H4": {"Vzz_1e21_V_per_m2": 2.86, "asymmetry": 0.06, "isotope": "2H", "quadrupole_coupling_size_MHz": 0.197, "highest_NQR_line_MHz": 0.151}, "H5": {"Vzz_1e21_V_per_m2": 2.64, "asymmetry": 0.06, "isotope": "2H", "quadrupole_coupling_size_MHz": 0.182, "highest_NQR_line_MHz": 0.14}, "H6": {"Vzz_1e21_V_per_m2": 2.55, "asymmetry": 0.06, "isotope": "2H", "quadrupole_coupling_size_MHz": 0.176, "highest_NQR_line_MHz": 0.135}, "H7": {"Vzz_1e21_V_per_m2": 2.73, "asymmetry": 0.05, "isotope": "2H", "quadrupole_coupling_size_MHz": 0.189, "highest_NQR_line_MHz": 0.144}, "H8": {"Vzz_1e21_V_per_m2": 2.86, "asymmetry": 0.06, "isotope": "2H", "quadrupole_coupling_size_MHz": 0.198, "highest_NQR_line_MHz": 0.152}, "H9": {"Vzz_1e21_V_per_m2": 2.9, "asymmetry": 0.05, "isotope": "2H", "quadrupole_coupling_size_MHz": 0.2, "highest_NQR_line_MHz": 0.153}, "H10": {"Vzz_1e21_V_per_m2": 2.89, "asymmetry": 0.06, "isotope": "2H", "quadrupole_coupling_size_MHz": 0.2, "highest_NQR_line_MHz": 0.152}, "H11": {"Vzz_1e21_V_per_m2": 2.85, "asymmetry": 0.07, "isotope": "2H", "quadrupole_coupling_size_MHz": 0.197, "highest_NQR_line_MHz": 0.151}, "H12": {"Vzz_1e21_V_per_m2": 2.55, "asymmetry": 0.04, "isotope": "2H", "quadrupole_coupling_size_MHz": 0.176, "highest_NQR_line_MHz": 0.134}, "H13": {"Vzz_1e21_V_per_m2": 2.9, "asymmetry": 0.05, "isotope": "2H", "quadrupole_coupling_size_MHz": 0.2, "highest_NQR_line_MHz": 0.153}, "H14": {"Vzz_1e21_V_per_m2": 2.87, "asymmetry": 0.06, "isotope": "2H", "quadrupole_coupling_size_MHz": 0.198, "highest_NQR_line_MHz": 0.151}, "H15": {"Vzz_1e21_V_per_m2": 2.92, "asymmetry": 0.05, "isotope": "2H", "quadrupole_coupling_size_MHz": 0.202, "highest_NQR_line_MHz": 0.154}, "H16": {"Vzz_1e21_V_per_m2": 2.69, "asymmetry": 0.06, "isotope": "2H", "quadrupole_coupling_size_MHz": 0.186, "highest_NQR_line_MHz": 0.142}, "N": {"Vzz_1e21_V_per_m2": -11.4, "asymmetry": 0.01, "Vzz_axis": "at 72° to its shortest bond (to C)", "isotope": "14N", "quadrupole_coupling_size_MHz": 5.65, "highest_NQR_line_MHz": 4.26}}}, "structure": {"cell": {"a": 6.076, "b": 9.011, "c": 10.992, "alpha": 75.81, "beta": 83.87, "gamma": 76.91}, "sites": [["C", "2i", -0.0163, 0.3981, 0.2652], ["C", "2i", 0.1119, 0.6132, 0.309], ["C", "2i", 0.0969, 0.3387, 0.6314], ["C", "2i", 0.1521, 0.4824, 0.2573], ["C", "2i", 0.1449, 0.1988, 0.5737], ["C", "2i", 0.2254, 0.555, 0.6749], ["C", "2i", 0.2224, 0.113, 0.0605], ["C", "2i", 0.2479, 0.2538, 0.9793], ["C", "2i", 0.2651, 0.4239, 0.6241], ["C", "2i", 0.248, 0.9966, 0.7557], ["C", "2i", 0.3804, 0.0347, 0.1492], ["C", "2i", 0.4338, 0.3157, -0.0125], ["C", "2i", 0.4257, 0.9658, 0.5551], ["C", "2i", 0.4068, 0.7629, 0.924], ["C", "2i", 0.4313, 0.9045, 0.8427], ["H", "2i", -0.0109, 0.1533, 0.5782], ["H", "2i", 0.0173, 0.2963, 0.2249], ["H", "2i", 0.0785, 0.0635, 0.0538], ["H", "2i", 0.1242, 0.3151, 0.9101], ["H", "2i", 0.1434, 0.0871, 0.8004], ["H", "2i", 0.1352, 0.9205, 0.7455], ["H", "2i", 0.1931, 0.2364, 0.4744], ["H", "2i", 0.2439, 0.6788, 0.3024], ["H", "2i", 0.3137, 0.446, 0.2098], ["H", "2i", 0.357, 0.621, 0.6674], ["H", "2i", 0.261, 0.7141, 0.9186], ["H", "2i", 0.2928, 0.9241, 0.5195], ["H", "2i", 0.3621, 0.9243, 0.2121], ["H", "2i", 0.4277, 0.3864, 0.5775], ["H", "2i", 0.454, 0.4258, 0.925], ["H", "2i", 0.4729, 0.1362, 0.3845], ["N", "2i", 0.3295, 0.0767, 0.6332]], "relaxed_in": "r²SCAN+rVV10", "starting_structure": "a measured one from the Crystallography Open Database"}, "ground_state": {"method": "r²SCAN+rVV10", "program": "dft", "energy_above_hull_meV_per_atom": 151, "magnetic_order": "none"}, "notes_on_the_results": {"notes": ["By Löwdin's projections, N's p orbital along the axis of Vzz holds 1.68 electrons, and the two across it 1.12 each on average. These counts move charge from anions to cations, so they compare only between sites with like neighbours, and to about 0.03 electron. In our tests such counts followed large changes of a gradient, but not always those of about 10%.", "The remaining notes are on the crystal's structure and ground state.", "Its volume ends 7% smaller than in the measured structure from which it began. The calculation leaves out thermal and zero-point expansion."]}, "run_times": {"this_property": ["r²SCAN+rVV10 single point with electric field gradients (64 atoms, 72 k-points): 20 s on 16 vCPUs (AMD EPYC).", "r²SCAN+rVV10 single point (64 atoms, 72 k-points): 35 s on 16 vCPUs (AMD EPYC).", "Together these used 15 vCPU-minutes."]}}